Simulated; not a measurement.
{"formula": "FeNiAs", "space_group": "P4/nmm", "property": "plasma frequency and Fermi velocity", "method": {"name": "r²SCAN", "program": "The DFT code and BoltzTraP2 26.3.1", "known_error": "In our tests on 28 metals, its plasma frequencies missed the measured ones by 13% in the median and were mostly too high, most of all in the magnets Fe and FeSn, at 1.7 and 2.6 times the measured."}, "notes": ["BoltzTraP2 interpolated the bands from 250 irreducible k-points. The sums over the Fermi surface are at 300 K, without spin–orbit coupling. The plasma frequency is Drude's, unscreened. All electrons are taken to have one mean free path λ, which isn't calculated. Correlations that make electrons heavier are left out.", "These are the figures of the magnetic order that is given, and can change much with that order.", "The remaining notes are on the crystal's structure and ground state.", "r²SCAN puts the magnetic metals Cr, Fe and Co too low in energy beside many of their compounds, so one that has been made can seem unstable, most of all where that element is among its competing phases.", "In square sheets of Fe in tetrahedra, r²SCAN gives moments that are too large, and often a gap. Real crystals with such sheets are mostly metals, with smaller moments or, as in FeSe and LiFeAs, no magnetic order.", "r²SCAN can give a metal moments that are too large, or that the real one lacks, and can choose the wrong order."], "values": {"plasma_frequency_eV": 5.61, "rms_fermi_velocity_1e5_m_per_s": 4.78, "resistivity_times_mean_free_path_1e-16_ohm_m2": 8.31, "lowest_plasma_frequency_eV": 4.46, "highest_plasma_frequency_eV": 6.1, "resistivity_times_mean_free_path_along_best_axis_1e-16_ohm_m2": 7.2, "resistivity_times_mean_free_path_along_worst_axis_1e-16_ohm_m2": 12.0, "spin_polarisation_of_current_percent": 40}, "structure": {"origin_choice": 2, "cell": {"a": 3.564, "c": 6.094}, "sites": [["Fe", "2a", 0.75, 0.25, 0], ["Ni", "2c", 0.25, 0.25, 0.3098], ["As", "2c", 0.25, 0.25, 0.7001]], "relaxed_in": "r²SCAN", "starting_structure": "a calculated one from the Alexandria database"}, "ground_state": {"method": "r²SCAN", "program": "dft", "energy_above_hull_meV_per_atom": 77, "magnetic_order": "ferromagnetic"}, "notes_on_the_results": {"notes": ["The plasma frequency is 6.10 eV in the ab plane and 4.46 along c, with a root mean square of 5.61.", "The resistivity times λ is 7.20 × 10⁻¹⁶ Ω m² in the ab plane and 12.0 along c, with a harmonic mean of 8.31.", "The mean plasma frequency is 4.69 eV for the majority spin and 3.07 eV for the minority spin, which add in squares. In these sums the two spins have 0.26 and 0.42 states per eV and atom, with root-mean-square velocities of 6.43 and 3.34 × 10⁵ m/s. With one relaxation time, the current's spin polarisation is 40%, in favour of the majority spin."]}, "run_times": {"this_property": ["r²SCAN single point with band energies (6 atoms, 1,152 k-points, bands at 105 k-points, spin-polarised): 16 s on 4 vCPUs (AMD EPYC).", "r²SCAN single point with band energies, 2 runs (6 atoms, 1,152 k-points, spin-polarised): 22 s (bands at 250 k-points) and 24 s (bands at 320 k-points) on 16 vCPUs (Intel Xeon).", "BoltzTraP2, band interpolation and Boltzmann transport, 2 runs (6 atoms, 10 bands): 13 s (250 irreducible k-points) and 14 s (105 irreducible k-points) on 4 vCPUs (Intel Xeon).", "Together these used 15 vCPU-minutes."]}}